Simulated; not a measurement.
{"material": "amorphous SiO₂/largely crystalline HfO₂ with an oxide layer of 75% Zr and 25% Nd", "family": "dipole layers between amorphous silica and largely crystalline hafnia", "design": {"dopant": "Zr", "codopant": "Nd", "share": 25}, "added_cations_1e14_per_cm2": {"Nd": 1.81, "Zr": 5.44}, "method": "Learned potentials made this structure. NEP89 quenched the two films, and PET-MAD relaxed them, and then, with every mass set to 25 u, melted the middle of the stack at 5000 K, held it at 3200 K for 4.5 ps, cooled it to 1400 K in 9 ps and then to 100 K, and relaxed it. r²SCAN in our DFT code at 500 eV (PAW, Γ point, dipole correction) then relaxed it for up to 12 steps, towards 0.12 eV/Å. Atoms tagged 0 stayed where the potentials put them, and those tagged 2 moved as one body. The undoped stacks' and crystalline oxides' values were calculated beforehand in our DFT code, with the same PAW files. A threshold shift is the vacuum step of a blank, which is the same stack with a layer of HfO₂, less this stack's. The learned potential is poor for open 4f shells, so it melted La in place of Nd, and only the DFT relaxation tells the two apart. There Nd is trivalent, with its 4f electrons held in the core, so their levels are left out of the gap.", "check_against_measurements": "This method missed its check: for six elements, differences between mean shifts were 0.32 V off, where 0.25 was allowed and predicting no change gives 0.44. That supports a large change's direction, and not its size. The other quantities are unchecked. No measured shift was compared for Nd. No measured shift was compared for Zr.", "limits": "There is no silicon channel, gate metal or fixed charge, and the layer was put at the interface by hand. The potentials have no explicit long-range electrostatics. PET-MAD's energies favour large dipoles more than r²SCAN's do, so it probably exaggerates differences between layers. The slab's free faces can set its gap. The melt's height is fixed by an assumed volume for each oxide, which the added thickness mostly repeats.", "note": "This is one small glass. Its step scatters from glass to glass by 0.6 to 1.2 V, depending on the layer, so only the mean of many is a prediction. A state's shares are as our DFT code divides it among the atoms, and another division would give other shares.", "caution": "Some of these results are doubtful; see the notes after them.", "zero_of_the_shifts": "The blank only adds HfO₂ to HfO₂, which should shift nothing, yet its vacuum step lies 0.26 ± 0.05 V from that of the stack with no layer, for an unknown cause. So the zero of these shifts is unsure by about that much, and those from the blank were mostly more negative than the measured ones. This layer's mean shift is negative from the blank and positive from the stack with no layer, so the calculation doesn't show which way it moves a threshold.", "threshold_shift_of_all_cells_V": {"mean": -0.208, "standard_error": 0.073, "cells": 128, "mean_from_the_stack_with_no_layer": 0.056}, "r2SCAN": {"vacuum_step_hafnia_less_silica_eV": -3.254, "slab_gap_eV": 2.113, "highest_filled_state_shares": {"O": 0.94, "Si": 0.06, "Hf": 0.0, "Zr": 0.0, "Nd": 0.0}, "lowest_empty_state_shares": {"O": 0.4, "Si": 0.0, "Hf": 0.6, "Zr": 0.0, "Nd": 0.0}, "threshold_shift_V": 1.964, "largest_force_left_eV_per_angstrom": 0.112, "dopants": {"Nd": {"effective_coordination_number": 5.6, "oxygen_bond_angstrom": 2.444, "share_of_its_oxygens_on_Si": 0.62, "share_of_its_oxygens_on_Hf": 0.38}, "Zr": {"effective_coordination_number": 4.7, "oxygen_bond_angstrom": 2.062, "share_of_its_oxygens_on_Si": 0.46, "share_of_its_oxygens_on_Hf": 0.42}}, "Si_O_Si_bridges": 40, "oxygens_on_one_Si": 17, "O_O_bonds": 0}, "structure_from_the_learned_potentials": {"cell_angstrom": [10.5, 10.5, 29.0], "elements": "O Si O Si O O O Si Si Si Si O O O O O O O Si O O O O O O O O Si Si O O O Si Si Si Si O O O O O Si O Si Si O O Si O O O Si Si Si O O Si O O O O O O O O O O Si Si O O Si O O O Hf Hf O O O O Hf Hf O O Hf O O O Hf Hf O Hf O O O O O O Hf Hf Hf O Hf Hf O O O O O O O O O Hf Hf Hf O O O O Hf Hf O O O Hf O O Hf O Hf Hf O Hf O O O O Hf O O O O Zr O O Zr O O Zr O Zr Zr O O O O Nd O Zr O O O Nd O O", "tags": "00011100100010000111001100100010110000110000111000011111110011111011111012211122112222122111112111222211121111111112222122222211112121212212222211111111111111111111111", "positions_angstrom": [[5.39, 8.342, 5.744], [2.246, 3.444, 5.828], [2.34, 6.485, 7.812], [3.526, 9.15, 10.569], [8.916, 5.403, 10.524], [5.633, 9.017, 13.933], [1.194, 2.421, 5.11], [0.856, 8.887, 6.326], [7.5, 5.538, 9.621], [4.861, 2.137, 6.442], [2.404, 6.354, 6.183], [0.125, 1.775, 7.435], [9.759, 9.563, 10.376], [1.341, 10.381, 5.889], [5.27, 7.155, 8.059], [6.27, 3.005, 6.454], [5.158, 4.375, 8.303], [2.341, 8.19, 10.046], [2.694, 1.634, 10.581], [1.837, 5.703, 15.105], [3.773, 2.955, 5.535], [7.704, 4.504, 8.338], [8.686, 8.274, 12.494], [3.561, 3.025, 10.255], [3.962, 6.274, 5.814], [1.108, 8.76, 7.924], [3.59, 9.282, 12.195], [6.443, 4.4, 7.307], [5.823, 9.786, 6.358], [7.312, 9.922, 5.769], [8.06, 0.974, 10.535], [1.628, 7.661, 5.588], [3.177, 5.932, 15.979], [6.387, 4.362, 12.182], [0.986, 2.712, 8.415], [5.941, 8.342, 8.915], [6.418, 5.698, 6.315], [5.719, 9.681, 7.986], [3.35, 0.225, 10.142], [1.767, 9.963, 15.703], [4.353, 1.982, 7.993], [0.433, 1.247, 5.932], [5.031, 0.62, 5.884], [8.786, 10.09, 6.321], [10.052, 8.985, 11.882], [4.868, 8.449, 10.143], [5.73, 0.546, 12.054], [1.553, 7.498, 8.825], [9.752, 8.802, 6.058], [9.444, 0.815, 5.47], [1.853, 4.984, 5.493], [0.384, 9.522, 16.454], [0.028, 5.118, 10.124], [4.824, 10.049, 13.003], [0.348, 10.086, 12.805], [3.494, 4.737, 17.075], [6.709, 1.58, 11.201], [2.363, 1.782, 12.171], [0.121, 3.906, 9.062], [8.699, 10.322, 7.937], [7.138, 9.249, 9.782], [7.238, 7.033, 9.24], [6.404, 4.949, 10.679], [0.413, 6.515, 9.4], [1.403, 1.783, 9.65], [2.088, 3.343, 7.427], [0.601, 4.925, 11.626], [8.42, 10.138, 9.588], [4.783, 3.01, 9.155], [5.97, 2.28, 9.943], [6.23, 4.174, 16.028], [5.295, 6.881, 6.458], [6.304, 5.712, 18.388], [7.695, 0.597, 23.886], [7.367, 9.347, 22.072], [4.882, 5.772, 19.807], [7.071, 0.58, 18.236], [0.717, 7.716, 20.132], [10.136, 0.602, 23.835], [4.838, 9.353, 21.876], [0.679, 9.608, 18.182], [1.949, 3.948, 18.345], [1.004, 4.097, 22.361], [2.444, 4.096, 23.888], [4.885, 7.602, 23.834], [8.841, 5.847, 23.461], [8.743, 4.108, 19.553], [7.695, 4.097, 23.89], [2.118, 2.347, 22.073], [9.741, 2.305, 19.757], [7.283, 7.563, 18.255], [0.734, 2.072, 14.587], [7.619, 4.112, 17.746], [3.31, 2.222, 18.04], [2.445, 0.596, 23.887], [5.845, 9.148, 18.116], [8.329, 9.405, 18.167], [5.711, 0.876, 16.611], [7.367, 2.348, 22.074], [3.589, 5.846, 23.462], [3.59, 9.345, 23.461], [6.254, 4.098, 22.362], [0.674, 2.107, 18.22], [9.937, 5.861, 19.678], [9.678, 9.38, 19.763], [2.117, 9.347, 22.073], [3.505, 4.216, 19.712], [6.004, 7.633, 20.179], [4.407, 6.192, 14.947], [0.74, 4.026, 20.114], [0.705, 0.581, 20.265], [5.928, 4.081, 20.381], [0.833, 3.959, 16.647], [3.506, 7.393, 19.638], [4.707, 2.483, 19.802], [1.004, 0.597, 22.362], [8.841, 2.348, 23.463], [10.136, 4.102, 23.831], [10.09, 2.354, 21.877], [8.711, 7.524, 19.842], [7.696, 7.597, 23.887], [1.005, 7.597, 22.359], [8.84, 9.347, 23.462], [2.445, 7.596, 23.885], [10.089, 9.356, 21.876], [10.088, 5.856, 21.876], [4.642, 9.285, 19.756], [0.23, 7.895, 16.513], [3.499, 0.689, 20.17], [1.945, 7.794, 18.418], [2.117, 5.846, 22.073], [2.108, 0.648, 18.795], [6.254, 7.597, 22.361], [9.835, 0.209, 16.187], [6.254, 0.596, 22.361], [8.516, 2.101, 17.86], [7.368, 5.846, 22.075], [10.136, 7.602, 23.832], [3.196, 9.527, 18.262], [3.59, 2.346, 23.463], [4.84, 2.353, 21.879], [4.885, 4.101, 23.834], [4.886, 0.599, 23.833], [4.838, 5.856, 21.878], [9.419, 6.41, 12.508], [3.842, 0.291, 14.127], [6.851, 7.236, 16.217], [10.378, 5.763, 16.142], [3.106, 7.322, 16.82], [8.638, 0.639, 19.971], [4.734, 2.738, 16.39], [7.313, 5.407, 13.112], [1.744, 0.551, 13.798], [10.139, 2.325, 16.254], [8.903, 3.966, 16.141], [9.58, 6.048, 14.438], [1.075, 5.898, 18.306], [6.056, 2.721, 18.293], [4.609, 9.24, 15.914], [5.968, 0.571, 19.978], [6.345, 5.861, 14.905], [3.579, 2.926, 14.916], [8.894, 5.996, 17.794], [7.026, 2.847, 12.209], [2.689, 4.096, 13.132], [4.917, 4.435, 12.83], [0.427, 7.602, 11.964]]}, "structure_after_r2SCAN": {"cell_angstrom": [10.5, 10.5, 29.0], "elements": "O Si O Si O O O Si Si Si Si O O O O O O O Si O O O O O O O O Si Si O O O Si Si Si Si O O O O O Si O Si Si O O Si O O O Si Si Si O O Si O O O O O O O O O O Si Si O O Si O O O Hf Hf O O O O Hf Hf O O Hf O O O Hf Hf O Hf O O O O O O Hf Hf Hf O Hf Hf O O O O O O O O O Hf Hf Hf O O O O Hf Hf O O O Hf O O Hf O Hf Hf O Hf O O O O Hf O O O O Zr O O Zr O O Zr O Zr Zr O O O O Nd O Zr O O O Nd O O", "tags": "00011100100010000111001100100010110000110000111000011111110011111011111012211122112222122111112111222211121111111112222122222211112121212212222211111111111111111111111", "positions_angstrom": [[5.39, 8.342, 5.744], [2.246, 3.444, 5.828], [2.34, 6.485, 7.812], [3.536, 9.172, 10.526], [8.944, 5.402, 10.498], [5.706, 8.894, 13.723], [1.194, 2.421, 5.11], [0.856, 8.887, 6.326], [7.53, 5.556, 9.585], [4.861, 2.137, 6.442], [2.404, 6.354, 6.183], [0.125, 1.775, 7.435], [9.806, 9.571, 10.314], [1.341, 10.381, 5.889], [5.27, 7.155, 8.059], [6.27, 3.005, 6.454], [5.158, 4.375, 8.303], [2.357, 8.197, 10.037], [2.763, 1.644, 10.511], [1.901, 5.655, 14.802], [3.773, 2.955, 5.535], [7.704, 4.504, 8.338], [8.755, 8.368, 12.457], [3.614, 3.055, 10.244], [3.962, 6.274, 5.814], [1.108, 8.76, 7.924], [3.557, 9.405, 12.156], [6.443, 4.4, 7.307], [5.823, 9.786, 6.358], [7.312, 9.922, 5.769], [8.132, 0.984, 10.506], [1.628, 7.661, 5.588], [3.213, 5.945, 15.697], [6.457, 4.353, 12.095], [0.986, 2.712, 8.415], [5.941, 8.342, 8.915], [6.418, 5.698, 6.315], [5.719, 9.681, 7.986], [3.398, 0.238, 10.056], [1.849, 9.985, 15.57], [4.353, 1.982, 7.993], [0.433, 1.247, 5.932], [5.031, 0.62, 5.884], [8.786, 10.09, 6.321], [10.131, 9.037, 11.817], [4.886, 8.44, 10.174], [5.787, 0.554, 11.988], [1.553, 7.498, 8.825], [9.752, 8.802, 6.058], [9.444, 0.815, 5.47], [1.853, 4.984, 5.493], [0.423, 9.513, 16.218], [0.057, 5.115, 10.105], [4.917, 10.028, 12.912], [0.474, 10.123, 12.71], [3.542, 4.766, 16.802], [6.772, 1.574, 11.136], [2.499, 1.81, 12.11], [0.121, 3.906, 9.062], [8.699, 10.322, 7.937], [7.14, 9.27, 9.794], [7.261, 7.05, 9.224], [6.414, 4.939, 10.605], [0.411, 6.525, 9.404], [1.428, 1.811, 9.662], [2.088, 3.343, 7.427], [0.684, 4.92, 11.585], [8.436, 10.13, 9.564], [4.823, 3.008, 9.13], [6.018, 2.27, 9.893], [6.253, 4.163, 15.765], [5.295, 6.881, 6.458], [6.366, 5.686, 18.121], [7.752, 0.576, 23.589], [7.424, 9.326, 21.775], [4.928, 5.742, 19.51], [7.134, 0.556, 17.933], [0.782, 7.692, 19.87], [10.193, 0.581, 23.538], [4.896, 9.333, 21.579], [0.714, 9.59, 17.94], [2.019, 3.93, 18.034], [1.062, 4.076, 22.064], [2.501, 4.075, 23.59], [4.942, 7.581, 23.537], [8.898, 5.826, 23.164], [8.81, 4.088, 19.27], [7.752, 4.076, 23.593], [2.175, 2.326, 21.776], [9.809, 2.278, 19.454], [7.347, 7.533, 17.974], [0.835, 2.051, 14.385], [7.661, 4.084, 17.46], [3.384, 2.203, 17.735], [2.502, 0.575, 23.59], [5.891, 9.093, 17.834], [8.381, 9.379, 17.906], [5.801, 0.795, 16.353], [7.424, 2.328, 21.777], [3.647, 5.826, 23.165], [3.648, 9.325, 23.164], [6.312, 4.078, 22.065], [0.742, 2.086, 17.925], [9.992, 5.828, 19.39], [9.727, 9.36, 19.489], [2.174, 9.326, 21.776], [3.571, 4.187, 19.417], [6.064, 7.608, 19.905], [4.439, 6.336, 14.721], [0.807, 4.0, 19.827], [0.785, 0.576, 19.978], [5.991, 4.053, 20.087], [0.875, 3.948, 16.379], [3.573, 7.366, 19.345], [4.767, 2.459, 19.493], [1.061, 0.576, 22.065], [8.898, 2.327, 23.166], [10.193, 4.082, 23.534], [10.147, 2.334, 21.58], [8.78, 7.494, 19.573], [7.753, 7.576, 23.59], [1.062, 7.577, 22.062], [8.897, 9.326, 23.165], [2.502, 7.575, 23.588], [10.146, 9.336, 21.578], [10.146, 5.835, 21.579], [4.703, 9.256, 19.463], [0.296, 7.886, 16.268], [3.556, 0.684, 19.871], [1.984, 7.789, 18.153], [2.174, 5.825, 21.776], [2.177, 0.633, 18.482], [6.312, 7.576, 22.064], [9.87, 0.189, 15.944], [6.311, 0.576, 22.064], [8.568, 2.08, 17.607], [7.425, 5.826, 21.778], [10.193, 7.582, 23.535], [3.255, 9.495, 18.002], [3.647, 2.326, 23.166], [4.897, 2.332, 21.582], [4.942, 4.08, 23.537], [4.943, 0.578, 23.536], [4.896, 5.835, 21.58], [9.433, 6.502, 12.39], [4.027, 0.258, 14.126], [6.872, 7.23, 15.982], [10.44, 5.755, 15.918], [3.098, 7.329, 16.545], [8.714, 0.618, 19.715], [4.808, 2.654, 16.069], [7.426, 5.403, 12.959], [1.92, 0.538, 13.671], [10.186, 2.302, 15.962], [8.942, 3.944, 15.88], [9.558, 6.112, 14.301], [1.129, 5.883, 18.034], [6.108, 2.689, 17.993], [4.703, 9.096, 15.717], [6.036, 0.54, 19.685], [6.343, 5.865, 14.644], [3.558, 2.9, 14.696], [8.949, 5.979, 17.526], [7.075, 2.841, 12.154], [2.74, 4.107, 12.916], [5.044, 4.505, 12.852], [0.483, 7.642, 11.906]]}, "notes_on_the_results": {"known_limit": "Where our DFT code holds a lanthanide's 4f shell in the core, it uses pslibrary's PAW files with an added f projector. That projector was set by agreement with VASP, so a repeat in VASP isn't wholly independent. "}, "run_times": ["melt and quench of 2 cells with the learned potential PET-MAD, 64 runs (167 atoms): 2,151 to 5,577 s each on 4 vCPUs (AMD EPYC, Intel Xeon).", "r²SCAN relaxation in our DFT code, 128 runs (167 atoms): 138 to 775 s each on 16 vCPUs (AMD EPYC, Intel Xeon).", "HSE06 single point in our DFT code, 4 runs (167 atoms): 468 to 963 s each on 16 vCPUs (AMD EPYC, Intel Xeon)."]}